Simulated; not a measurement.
{"formula": "Dy4Ir7Ge6", "space_group": "Im-3m", "property": "electric field gradients and quadrupole couplings", "method": {"name": "r²SCAN", "program": "our DFT code", "known_error": "In our tests on 74 crystals, 83 quadrupole couplings of various elements lay typically 10% from the measured ones, and within 25% four times in five, though small ones can be far off."}, "notes": ["The gradients are for atoms at rest. Vzz is the tensor's principal value of largest size. A coupling is the size of eQVzz/h, for the isotope's tabulated quadrupole moment Q (Stone, IAEA, INDC(NDS)-0833, 2021). A site's number counts its element's sites in the structure's order. The gradients are calculated with harder PAW data than usual, which can change the gradients at elements other than Ir by about a tenth.", "Spin–orbit coupling is left out, which can move the gradients at and beside Ir. In our tests it moved some heavy elements' by next to nothing, and Bi's in Bi₂Se₃ by over half.", "In our tests on five metals of lanthanides with 4f in the core, each relaxed in both codes, our DFT code's and VASP's gradients at atoms other than the lanthanide and Pt differed by up to a quarter, and small ones and their asymmetries by more.", "Any hyperfine field from the 4f moments of Dy is left out.", "The remaining notes are on the crystal's structure and ground state.", "Dy is calculated as trivalent, with its 4f electrons held in the core, so their moment and levels are left out. Its PAW file is pslibrary's, regenerated with an added f projector that was set by agreement with VASP.", "The ground state's values with spin–orbit coupling are our DFT code's without it, plus the changes that VASP finds in r²SCAN, since our DFT code can't add it with our PAW files that hold 4f electrons in the core."], "caution": "Some of these results are doubtful; see the notes after them.", "values": {"sites": {"Dy": {"Vzz_1e21_V_per_m2": null}, "Ir1": {"Vzz_1e21_V_per_m2": 0.0}, "Ir2": {"Vzz_1e21_V_per_m2": 0.0}, "Ge": {"Vzz_1e21_V_per_m2": 1.23, "asymmetry": 0.0, "isotope": "73Ge", "quadrupole_coupling_size_MHz": 5.82, "highest_NQR_line_MHz": 0.969}}}, "structure": {"cell": {"a": 8.346}, "sites": [["Dy", "8c", 0.25, 0.25, 0.25], ["Ir", "2a", 0, 0, 0], ["Ir", "12d", 0.25, 0, 0.5], ["Ge", "12e", 0.3195, 0, 0]], "relaxed_in": "r²SCAN", "starting_structure": "a calculated one from the Materials Project"}, "ground_state": {"method": "r²SCAN", "program": "our DFT code", "energy_above_hull_meV_per_atom": 0, "magnetic_order_without_4f_moments": "none"}, "notes_on_the_results": {"notes": ["In 10²¹ V/m², Vzz comes out as +30.6 (asymmetry 0.00) at Dy. That isn't given as a value, since the 4f electrons are frozen as a round shell, which leaves out their own gradient.", "At Ir2, Vzz is under 0.005 in size, and is counted as zero.", "At Ge, a coarser mesh of k-points may change the gradient by up to a quarter, or by 0.04 × 10²¹ V/m² where it is small."]}, "run_times": {"this_property": ["Our DFT code, r²SCAN single point with electric field gradients (17 atoms, 9×9×9 k-mesh, 800 eV cutoff): 29 s on 16 vCPUs (AMD EPYC).", "Our DFT code, r²SCAN single point with electric field gradients (17 atoms, 7×7×7 k-mesh, 800 eV cutoff): 66 s on 4 vCPUs (AMD EPYC).", "Together these used 12 vCPU-minutes."]}}